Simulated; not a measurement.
{"formula": "K2Tl3InI6", "space_group": "C2/m", "property": "orbital make-up of the electronic states", "method": {"name": "r²SCAN+rVV10, with Löwdin's projections of the states", "program": "our DFT code", "known_error": "In our tests on 61 crystals, our DFT code and VASP agreed within 0.05 eV on a centre and 1 point on a share nine times in ten, but another choice of orbitals often changes a share by 10 to 60% of itself, and typically moves a centre by 0.1 eV, or by 0.3 for an early metal's d and 0.7 for a metal's p."}, "notes": ["Our DFT code projects the states on free atoms' orbitals, made orthogonal by Löwdin's method, and our own script averages over energy, so counts and shares are approximate.", "A shell's centre is the mean energy of the middle 80% of its filled states, over all its element's atoms, and its marks are the means around their 10% and 90% points. Its count includes its share of the bonds, so a formally empty shell has one too.", "Energies are from the valence-band top, and states are counted down to −17 eV. A shell may have gaps between its marks, so its centre is a mean and needn't be a level. Weight in a distant band can pull a mark far out, and the centre too.", "The shares of the highest filled and the lowest empty state are means over any states that are degenerate with them. Those within 0.3 eV can differ, since a flatter band nearby can outweigh that state.", "The rest of the states lies in shells that aren't named, such as most elements' outer s, or in no orbital, as between the atoms. Most metals' empty p shells aren't projected on, so their neighbours' counts and shares take in part of that weight.", "These states are calculated without spin–orbit coupling, which would split I 5p, In 5p and Tl 6p.", "The remaining notes are on the crystal's structure and ground state.", "Without spin–orbit coupling, the gap in r²SCAN+rVV10 of a halide of Tl or Pb is typically about 10% too narrow.", "With spin–orbit coupling a gap in r²SCAN+rVV10 is usually too narrow, so it needn't be nearer the real one than the gap without."], "values": {"filled_shells": {"K 3p": {"electrons_per_atom": 6.0, "centre_eV": -13.63, "lower_mark_eV": -13.7, "upper_mark_eV": -13.5}, "Tl 6s": {"electrons_per_atom": 2.0, "centre_eV": -4.52, "lower_mark_eV": -5.3, "upper_mark_eV": -1.1}, "Tl 6p": {"electrons_per_atom": 0.9, "centre_eV": null, "lower_mark_eV": null, "upper_mark_eV": -1.7}, "In 5s": {"electrons_per_atom": 1.9, "centre_eV": -2.81, "lower_mark_eV": -4.4, "upper_mark_eV": -0.3}, "In 5p": {"electrons_per_atom": 1.0, "centre_eV": null, "lower_mark_eV": null, "upper_mark_eV": -1.5}, "I 5p": {"electrons_per_atom": 5.4, "centre_eV": -2.01, "lower_mark_eV": -3.4, "upper_mark_eV": -1.1}}, "shares_within_0.3_eV_of_the_valence_band_top_percent": {"I 5p": 55, "In 5s": 32, "Tl 6s": 7, "Tl 6p": 4, "In 5p": 1, "the rest": 2}, "shares_within_0.3_eV_of_the_conduction_band_bottom_percent": {"Tl 6p": 46, "In 5p": 35, "I 5p": 4, "the rest": 15}, "shares_of_the_highest_filled_state_percent": {"I 5p": 57, "In 5s": 31, "Tl 6s": 9, "Tl 6p": 1, "the rest": 2}, "shares_of_the_lowest_empty_state_percent": {"Tl 6p": 44, "In 5p": 38, "I 5p": 2, "the rest": 15}}, "structure": {"cell": {"a": 21.49, "b": 4.911, "c": 9.871, "beta": 103.47}, "sites": [["K", "4i", 0.3338, 0, 0.1664], ["Tl", "2a", 0, 0, 0], ["Tl", "4i", 0.3329, 0, 0.6654], ["In", "2c", 0, 0, 0.5], ["I", "4i", 0.1659, 0, 0.5849], ["I", "4i", 0.1671, 0, 0.0835], ["I", "4i", 0.5002, 0, 0.7481]], "relaxed_in": "r²SCAN+rVV10", "starting_structure": "a calculated one from the Alexandria database"}, "ground_state": {"method": "r²SCAN+rVV10", "program": "our DFT code", "energy_above_hull_meV_per_atom": 24, "magnetic_order": "none"}, "notes_on_the_results": {"notes": ["Part of Tl 6p lies far down, among the s bands, which pull its lower mark down to −12.2 eV, and can pull its centre too, which comes out at −3.76 eV, so neither is given as a value.", "Part of In 5p lies far down, among the s bands, which pull its lower mark down to −12.3 eV, and can pull its centre too, which comes out at −3.57 eV, so neither is given as a value.", "The highest energy at which K 3p holds most of the states is −13.56 eV, and the next band begins 1.05 eV above that."]}, "run_times": {"this_property": ["Our DFT code, r²SCAN+rVV10 single point with density of states (12 atoms, 108 k-points, 864-point k-mesh for the density of states): 94 s on 16 vCPUs (Intel Xeon)."]}}